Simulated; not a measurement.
{"formula": "Hf5Si3N", "space_group": "P6_3/mcm", "property": "plasma frequency and Fermi velocity", "method": {"name": "r²SCAN", "program": "The DFT code and BoltzTraP2 26.3.1", "known_error": "In our tests on 28 metals, its plasma frequencies missed the measured ones by 13% in the median and were mostly too high, most of all in the magnets Fe and FeSn, at 1.7 and 2.6 times the measured."}, "notes": ["BoltzTraP2 interpolated the bands from 171 irreducible k-points. The sums over the Fermi surface are at 300 K, without spin–orbit coupling. The plasma frequency is Drude's, unscreened. All electrons are taken to have one mean free path λ, which isn't calculated. Correlations that make electrons heavier are left out."], "values": {"plasma_frequency_eV": 2.8, "rms_fermi_velocity_1e5_m_per_s": 4.08, "resistivity_times_mean_free_path_1e-16_ohm_m2": 26.6, "lowest_plasma_frequency_eV": 2.39, "highest_plasma_frequency_eV": 3.48, "resistivity_times_mean_free_path_along_best_axis_1e-16_ohm_m2": 18.2, "resistivity_times_mean_free_path_along_worst_axis_1e-16_ohm_m2": 34.6}, "structure": {"cell": {"a": 7.799, "c": 5.526}, "sites": [["Hf", "4d", "1/3", "2/3", 0], ["Hf", "6g", 0.2352, 0, 0.25], ["Si", "6g", 0.5948, 0, 0.25], ["N", "2b", 0, 0, 0]], "relaxed_in": "r²SCAN", "starting_structure": "a calculated one from the Materials Project"}, "ground_state": {"method": "r²SCAN", "program": "dft", "energy_above_hull_meV_per_atom": 0, "magnetic_order": "none"}, "notes_on_the_results": {"notes": ["The plasma frequency is 2.39 eV in the ab plane and 3.48 along c, with a root mean square of 2.80. On their own k-mesh, these sums have 0.29 states per eV and atom at the Fermi level.", "The resistivity times λ is 34.6 × 10⁻¹⁶ Ω m² in the ab plane and 18.2 along c, with a harmonic mean of 26.6."]}, "run_times": {"this_property": ["r²SCAN single point with band energies, 5 runs (18 atoms, 175 k-points): from 14 s (bands at 35 k-points) to 47 s (bands at 320 k-points) on 16 vCPUs (AMD EPYC), summing to 2.5 min.", "BoltzTraP2, band interpolation and Boltzmann transport, 3 runs (18 atoms, 6 bands): from 2 s (171 irreducible k-points) to 3 s (84 irreducible k-points) on 4 vCPUs (AMD EPYC), summing to 8 s.", "Together these used 41 vCPU-minutes."]}}